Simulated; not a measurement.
{"material": "amorphous SiO₂/largely crystalline HfO₂ with an oxide layer of 75% Ho and 25% U", "family": "dipole layers between amorphous silica and largely crystalline hafnia", "design": {"dopant": "U", "codopant": "Ho", "share": 75}, "added_cations_1e14_per_cm2": {"Ho": 5.44, "U": 1.81}, "method": "Learned potentials made this structure. NEP89 quenched the two films, and PET-MAD relaxed them, and then, with every mass set to 25 u, melted the middle of the stack at 5000 K, held it at 3200 K for 4.5 ps, cooled it to 1400 K in 9 ps and then to 100 K, and relaxed it. r²SCAN in our DFT code at 500 eV (PAW, Γ point, dipole correction) then relaxed it for up to 12 steps, towards 0.12 eV/Å. Atoms tagged 0 stayed where the potentials put them, and those tagged 2 moved as one body. The undoped stacks' and crystalline oxides' values were calculated beforehand in our DFT code, with the same PAW files. A threshold shift is the vacuum step of a blank, which is the same stack with a layer of HfO₂, less this stack's. The learned potential is poor for open 4f shells, so it melted Y in place of Ho, and only the DFT relaxation tells the two apart. There Ho is trivalent, with its 4f electrons held in the core, so their levels are left out of the gap.", "check_against_measurements": "This method missed its check: for six elements, differences between mean shifts were 0.32 V off, where 0.25 was allowed and predicting no change gives 0.44. That supports a large change's direction, and not its size. The other quantities are unchecked. No measured shift was compared for Ho. No measured shift was compared for U.", "limits": "There is no silicon channel, gate metal or fixed charge, and the layer was put at the interface by hand. The potentials have no explicit long-range electrostatics. PET-MAD's energies favour large dipoles more than r²SCAN's do, so it probably exaggerates differences between layers. The slab's free faces can set its gap. The melt's height is fixed by an assumed volume for each oxide, which the added thickness mostly repeats.", "note": "This is one small glass. Its step scatters from glass to glass by 0.6 to 1.2 V, depending on the layer, so only the mean of many is a prediction. A state's shares are as our DFT code divides it among the atoms, and another division would give other shares.", "caution": "Some of these results are doubtful; see the notes after them.", "zero_of_the_shifts": "The blank only adds HfO₂ to HfO₂, which should shift nothing, yet its vacuum step lies 0.26 ± 0.05 V from that of the stack with no layer, for an unknown cause. So the zero of these shifts is unsure by about that much, and those from the blank were mostly more negative than the measured ones. This layer's mean shift is negative from the blank and positive from the stack with no layer, so the calculation doesn't show which way it moves a threshold.", "threshold_shift_of_all_cells_V": {"mean": -0.225, "standard_error": 0.073, "cells": 126, "mean_from_the_stack_with_no_layer": 0.042}, "r2SCAN": {"vacuum_step_hafnia_less_silica_eV": -1.296, "slab_gap_eV": 1.327, "highest_filled_state_shares": {"Si": 0.02, "O": 0.94, "Hf": 0.01, "Ho": 0.03, "U": 0.0}, "lowest_empty_state_shares": {"Si": 0.0, "O": 0.11, "Hf": 0.0, "Ho": 0.0, "U": 0.89}, "threshold_shift_V": -0.556, "largest_force_left_eV_per_angstrom": 0.931, "dopants": {"Ho": {"effective_coordination_number": 5.78, "oxygen_bond_angstrom": 2.261, "share_of_its_oxygens_on_Si": 0.2, "share_of_its_oxygens_on_Hf": 0.83}, "U": {"effective_coordination_number": 3.44, "oxygen_bond_angstrom": 1.949, "share_of_its_oxygens_on_Si": 0.0, "share_of_its_oxygens_on_Hf": 0.71}}, "Si_O_Si_bridges": 43, "oxygens_on_one_Si": 10, "O_O_bonds": 0}, "structure_from_the_learned_potentials": {"cell_angstrom": [10.5, 10.5, 29.0], "elements": "Si Si Si O O O O O Si O O O O O O O O O Si O Si O O O Si O O O O O Si O Si O O Si Si O Si Si Si O O O Si O O O Si O O Si O Si Si O O O O O O O O Si O O O Si Si O Si Si Hf O O Hf Hf O Hf O O O O O O Hf O Hf O Hf Hf O O Hf Hf O O O O Hf O O Hf O O O O Hf Hf Hf O Hf O O O O O Hf O O O O O Hf O Hf Hf O Hf O O O Hf O Hf O O O O O Hf O O O O O Ho O O O O O O O U Ho O Ho O O U Ho Ho Ho O O O", "tags": "10100011001001011011010010101011010110001111011001101101000110010101100012212221222112122222121212221112112111221111212111212122111122222121112111111111111111111111111", "positions_angstrom": [[4.482, 8.57, 11.05], [5.356, 6.507, 5.656], [5.57, 1.653, 9.05], [4.18, 5.397, 5.495], [1.628, 4.806, 5.424], [1.114, 8.47, 7.59], [4.8, 2.712, 9.948], [3.954, 5.634, 13.858], [8.049, 5.33, 5.868], [6.78, 2.412, 8.321], [10.09, 2.392, 12.844], [6.089, 2.103, 5.804], [2.906, 4.525, 7.719], [7.981, 8.395, 17.604], [0.042, 10.028, 5.792], [8.036, 2.674, 10.635], [5.434, 8.081, 12.232], [6.75, 5.894, 5.063], [2.72, 5.634, 8.929], [3.956, 10.088, 11.266], [1.043, 8.726, 5.998], [5.256, 8.206, 9.628], [2.514, 9.02, 5.439], [9.442, 9.755, 8.124], [0.68, 1.979, 9.258], [4.476, 9.098, 7.342], [1.377, 6.217, 9.663], [7.927, 3.803, 6.376], [3.103, 7.66, 11.081], [8.487, 1.21, 6.573], [9.038, 3.894, 10.345], [0.3, 1.003, 10.51], [0.017, 8.71, 8.748], [8.02, 10.021, 14.85], [3.513, 2.834, 5.782], [10.277, 0.934, 12.067], [9.641, 3.912, 13.197], [0.571, 7.324, 5.338], [4.574, 1.642, 6.156], [4.758, 7.742, 8.176], [3.323, 3.151, 10.386], [10.358, 3.327, 9.581], [6.39, 0.763, 10.227], [7.235, 5.793, 17.988], [0.358, 5.767, 5.777], [9.215, 4.599, 11.792], [0.872, 8.806, 10.131], [5.62, 6.753, 7.239], [9.351, 6.058, 8.302], [2.241, 2.358, 9.459], [8.622, 5.048, 9.325], [4.083, 9.208, 5.762], [3.325, 4.762, 10.173], [0.458, 6.514, 13.597], [9.804, 0.37, 6.996], [9.566, 7.442, 9.054], [4.896, 7.964, 5.037], [0.142, 5.61, 7.398], [4.504, 1.344, 7.76], [0.892, 0.205, 12.99], [1.662, 6.711, 14.661], [0.369, 1.413, 7.7], [4.37, 0.25, 5.338], [2.962, 5.845, 15.134], [9.456, 5.36, 5.041], [0.833, 6.966, 12.105], [3.315, 7.041, 8.343], [1.548, 7.439, 10.76], [7.404, 1.384, 11.395], [8.207, 6.273, 7.188], [3.06, 4.377, 6.096], [7.349, 2.369, 6.785], [7.885, 5.034, 19.818], [9.767, 5.238, 23.907], [6.271, 8.045, 23.962], [6.294, 7.692, 18.447], [1.021, 9.196, 23.531], [9.769, 10.488, 23.908], [8.018, 3.946, 23.536], [7.989, 0.859, 18.181], [1.019, 7.726, 22.141], [1.018, 5.202, 21.949], [2.768, 5.238, 23.902], [2.484, 1.337, 15.845], [6.023, 4.762, 12.329], [2.769, 1.362, 22.432], [2.796, 4.447, 15.92], [8.021, 9.195, 23.535], [6.266, 2.796, 23.963], [6.268, 1.359, 22.438], [1.018, 3.946, 23.53], [8.017, 2.475, 22.149], [0.853, 0.717, 18.016], [2.77, 6.612, 22.432], [8.086, 10.286, 19.816], [4.527, 10.452, 21.95], [6.138, 1.192, 16.03], [2.77, 8.048, 23.958], [4.524, 5.202, 21.951], [4.519, 3.946, 23.533], [9.796, 1.094, 20.29], [6.455, 9.068, 19.839], [0.862, 0.072, 16.181], [8.02, 7.725, 22.146], [6.956, 6.978, 15.289], [6.21, 3.909, 19.704], [8.018, 5.199, 21.952], [4.542, 5.25, 19.854], [8.639, 8.12, 15.47], [7.7, 5.075, 16.067], [4.522, 7.726, 22.144], [9.767, 1.36, 22.435], [1.245, 6.802, 18.105], [6.318, 6.482, 20.305], [2.577, 9.092, 19.355], [4.509, 6.689, 18.441], [8.018, 10.45, 21.953], [4.179, 0.09, 16.221], [6.268, 5.236, 23.91], [9.879, 9.142, 19.492], [3.484, 3.966, 18.806], [2.655, 1.094, 20.349], [1.017, 10.451, 21.948], [2.725, 2.989, 17.241], [9.772, 8.048, 23.959], [1.08, 10.392, 19.87], [4.523, 9.196, 23.533], [1.017, 2.475, 22.141], [9.846, 7.56, 18.177], [4.297, 2.265, 14.277], [6.336, 1.13, 20.236], [9.582, 6.436, 19.906], [6.27, 6.61, 22.436], [4.52, 2.477, 22.143], [9.768, 6.611, 22.434], [6.27, 10.486, 23.911], [2.77, 10.489, 23.901], [9.433, 3.854, 19.646], [2.767, 2.798, 23.956], [4.226, 1.454, 17.881], [2.955, 7.823, 17.774], [2.791, 6.153, 20.389], [9.769, 2.798, 23.96], [7.943, 3.271, 17.03], [10.294, 8.906, 16.507], [6.067, 4.197, 15.189], [3.134, 0.624, 12.875], [9.293, 6.353, 16.498], [8.691, 0.444, 11.897], [2.497, 9.388, 16.543], [8.56, 3.812, 14.418], [0.298, 4.893, 13.716], [1.007, 3.502, 17.949], [3.265, 2.749, 11.959], [7.86, 1.508, 15.083], [6.28, 2.26, 18.268], [6.714, 1.843, 12.825], [1.024, 5.03, 19.604], [9.796, 1.414, 15.845], [9.674, 7.399, 13.98], [5.1, 3.667, 13.379], [5.119, 7.635, 14.212], [9.699, 2.292, 18.195], [4.453, 10.398, 19.717], [3.735, 6.993, 15.993], [4.891, 9.16, 17.605], [4.315, 9.812, 14.412]]}, "structure_after_r2SCAN": {"cell_angstrom": [10.5, 10.5, 29.0], "elements": "Si Si Si O O O O O Si O O O O O O O O O Si O Si O O O Si O O O O O Si O Si O O Si Si O Si Si Si O O O Si O O O Si O O Si O Si Si O O O O O O O O Si O O O Si Si O Si Si Hf O O Hf Hf O Hf O O O O O O Hf O Hf O Hf Hf O O Hf Hf O O O O Hf O O Hf O O O O Hf Hf Hf O Hf O O O O O Hf O O O O O Hf O Hf Hf O Hf O O O Hf O Hf O O O O O Hf O O O O O Ho O O O O O O O U Ho O Ho O O U Ho Ho Ho O O O", "tags": "10100011001001011011010010101011010110001111011001101101000110010101100012212221222112122222121212221112112111221111212111212122111122222121112111111111111111111111111", "positions_angstrom": [[4.544, 8.722, 10.944], [5.356, 6.507, 5.656], [5.559, 1.625, 9.021], [4.18, 5.397, 5.495], [1.628, 4.806, 5.424], [1.114, 8.47, 7.59], [4.785, 2.623, 10.02], [3.407, 5.321, 13.417], [8.049, 5.33, 5.868], [6.78, 2.412, 8.321], [9.998, 2.372, 12.654], [6.089, 2.103, 5.804], [2.906, 4.525, 7.719], [7.469, 8.225, 17.012], [0.042, 10.028, 5.792], [7.964, 2.589, 10.536], [5.556, 8.331, 12.103], [6.75, 5.894, 5.063], [2.74, 5.632, 8.914], [3.88, 10.182, 10.974], [1.043, 8.726, 5.998], [5.307, 8.209, 9.589], [2.514, 9.02, 5.439], [9.442, 9.755, 8.124], [0.689, 1.936, 9.248], [4.476, 9.098, 7.342], [1.436, 6.214, 9.706], [7.927, 3.803, 6.376], [3.188, 7.718, 11.17], [8.487, 1.21, 6.573], [8.949, 3.821, 10.262], [0.496, 0.953, 10.584], [0.017, 8.71, 8.748], [7.585, 9.963, 14.525], [3.513, 2.834, 5.782], [10.14, 0.882, 12.005], [9.442, 3.846, 13.042], [0.571, 7.324, 5.338], [4.574, 1.642, 6.156], [4.758, 7.742, 8.176], [3.255, 3.114, 10.219], [10.324, 3.232, 9.631], [6.362, 0.644, 10.104], [6.622, 5.571, 17.429], [0.358, 5.767, 5.777], [9.001, 4.584, 11.674], [0.918, 8.797, 10.12], [5.62, 6.753, 7.239], [9.351, 6.058, 8.302], [2.239, 2.367, 9.215], [8.609, 4.968, 9.216], [4.083, 9.208, 5.762], [3.384, 4.727, 10.108], [0.21, 6.431, 13.451], [9.804, 0.37, 6.996], [9.584, 7.428, 9.075], [4.896, 7.964, 5.037], [0.142, 5.61, 7.398], [4.504, 1.344, 7.76], [0.527, 0.061, 13.124], [1.287, 6.581, 14.666], [0.369, 1.413, 7.7], [4.37, 0.25, 5.338], [2.579, 5.537, 14.8], [9.456, 5.36, 5.041], [0.907, 7.008, 12.117], [3.315, 7.041, 8.343], [1.622, 7.453, 10.77], [7.337, 1.288, 11.277], [8.207, 6.273, 7.188], [3.06, 4.377, 6.096], [7.349, 2.369, 6.785], [7.4, 4.908, 19.256], [9.258, 5.068, 23.289], [5.761, 7.875, 23.344], [5.766, 7.514, 17.86], [0.511, 9.026, 22.913], [9.26, 10.318, 23.29], [7.508, 3.775, 22.918], [7.528, 0.717, 17.461], [0.51, 7.556, 21.523], [0.508, 5.031, 21.331], [2.258, 5.068, 23.284], [2.115, 1.136, 15.242], [5.711, 4.798, 12.196], [2.26, 1.192, 21.814], [2.307, 4.122, 15.5], [7.512, 9.025, 22.918], [5.756, 2.625, 23.345], [5.759, 1.189, 21.82], [0.509, 3.776, 22.913], [7.507, 2.304, 21.531], [0.467, 0.594, 17.354], [2.26, 6.442, 21.815], [7.566, 10.166, 19.162], [4.018, 10.281, 21.332], [5.606, 1.009, 15.639], [2.26, 7.878, 23.34], [4.015, 5.032, 21.333], [4.01, 3.776, 22.915], [9.289, 0.978, 19.637], [5.99, 8.9, 19.232], [0.449, -0.128, 15.424], [7.51, 7.555, 21.529], [6.485, 6.761, 14.698], [5.827, 3.715, 19.391], [7.509, 5.028, 21.334], [4.111, 5.042, 19.235], [8.12, 7.979, 14.927], [7.219, 4.954, 15.55], [4.012, 7.556, 21.526], [9.257, 1.19, 21.817], [0.722, 6.642, 17.578], [5.803, 6.321, 19.703], [2.054, 8.906, 18.722], [3.948, 6.618, 18.033], [7.509, 10.279, 21.335], [3.733, -0.172, 15.677], [5.759, 5.066, 23.292], [9.366, 9.05, 18.894], [3.71, 3.64, 17.846], [2.185, 0.921, 19.732], [0.508, 10.281, 21.331], [2.297, 2.63, 16.804], [9.263, 7.877, 23.341], [0.622, 10.259, 19.214], [4.013, 9.026, 22.915], [0.507, 2.305, 21.524], [9.378, 7.485, 17.608], [4.095, 1.936, 13.787], [5.833, 0.948, 19.589], [9.054, 6.339, 19.346], [5.761, 6.439, 21.818], [4.01, 2.306, 21.525], [9.259, 6.44, 21.816], [5.76, 10.316, 23.294], [2.261, 10.318, 23.283], [8.942, 3.747, 19.013], [2.258, 2.628, 23.339], [3.707, 1.084, 17.404], [2.42, 7.605, 17.142], [2.301, 5.741, 19.76], [9.26, 2.627, 23.342], [7.434, 3.039, 16.538], [9.81, 8.788, 15.931], [5.59, 3.918, 14.853], [2.807, 0.531, 12.556], [8.777, 6.228, 16.026], [8.634, 0.343, 11.675], [2.005, 9.175, 15.928], [8.287, 3.77, 14.168], [0.134, 4.803, 13.516], [0.743, 3.29, 17.749], [2.924, 2.678, 11.736], [7.388, 1.375, 15.057], [5.603, 2.242, 17.848], [6.631, 1.749, 12.684], [0.404, 4.962, 19.078], [9.366, 1.341, 15.365], [9.312, 7.229, 13.568], [4.808, 3.466, 12.988], [4.611, 7.284, 13.602], [9.333, 2.134, 17.708], [3.961, 10.121, 19.13], [3.511, 6.632, 15.585], [4.402, 8.923, 17.026], [3.803, 9.508, 13.892]]}, "notes_on_the_results": {"known_limit": "Where our DFT code holds a lanthanide's 4f shell in the core, it uses pslibrary's PAW files with an added f projector. That projector was set by agreement with VASP, so a repeat in VASP isn't wholly independent. "}, "run_times": ["melt and quench of 2 cells with the learned potential PET-MAD, 64 runs (167 atoms): 2,405 to 5,706 s each on 4 vCPUs (AMD EPYC, Intel Xeon).", "r²SCAN relaxation in our DFT code, 128 runs (167 atoms): 357 to 2,439 s each on 16 vCPUs (AMD EPYC, Intel Xeon).", "HSE06 single point in our DFT code, 4 runs (167 atoms): 671 to 1,507 s each on 16 vCPUs (AMD EPYC, Intel Xeon)."]}